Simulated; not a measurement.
{"formula": "KMnCl3", "space_group": "Pm-3m", "property": "a calculation that gave no result", "of": {"calculation": "magnetocrystalline anisotropy", "settings": {"functional": "r2SCAN", "self-consistent": false}}, "method": {"name": "magnetocrystalline anisotropy, for the crystal as relaxed in r²SCAN+U (U = 1.7 eV on Mn)", "program": "dft"}, "notes": ["The remaining notes are on the crystal's structure and ground state.", "In our tests on five chlorides and bromides, the gap in r²SCAN with a U was up to 1.5 eV too narrow.", "r²SCAN+U can choose the wrong magnetic order, or give one to a crystal that really has none."], "caution": "The crystal's structure or ground state is in some doubt; see the notes after the results.", "structure": {"cell": {"a": 5.025}, "sites": [["K", "1a", 0, 0, 0], ["Mn", "1b", 0.5, 0.5, 0.5], ["Cl", "3c", 0, 0.5, 0.5]], "relaxed_in": "r²SCAN+U (U = 1.7 eV on Mn)", "starting_structure": "a calculated one from the Materials Cloud three-dimensional crystals database, as copied in the data set Massive Atomic Diversity"}, "ground_state": {"method": "r²SCAN+U", "program": "dft", "energy_above_hull_meV_per_atom": 22, "magnetic_order": "antiferromagnetic"}, "notes_on_the_results": {"notes": ["It gave no orbital moments. Spin–orbit coupling is added to the collinear state by second variation. In r²SCAN the spin moments within atomic spheres are Mn ±4.39 μB. This calculation leaves out the U, so its moments and gap differ from the ground state's. Without spin–orbit coupling, and on a rough k-mesh, the gap is about 3.8 eV. The crystal and its order are cubic, so to second order in the coupling no direction is favoured. The fourth-order constant that is left isn't calculated. Orbital moments within atomic spheres are all under 0.002 μB. The finest k-mesh has 64 points, with 143 empty bands and a smearing of 0.05 eV.", "The remaining notes are on the crystal's structure and ground state.", "The crystal lies 22 meV per atom above another structure of this formula, one from the Materials Project in space group Pnma."]}, "run_times": {"this_calculation": ["r²SCAN single point with force-theorem magnetic anisotropy (10 atoms, 4×4×4 k-mesh, spin-polarised): 25 s on 4 vCPUs (AMD EPYC)."]}}